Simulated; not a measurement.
{"what": "the O 1s, Si 2p and Hf 4f XPS lines at a defect", "defect": "a vacancy of O", "passivant": "H", "place": "0.3 Å into the amorphous HfO₂ from interface 1, amorphous HfO₂ under amorphous SiO₂", "stack": "amorphous HfO₂ on amorphous SiO₂", "series": ["XPS lines: the passivants of one O vacancy (at O71, a vacancy of O) in a stack of amorphous HfO₂ on amorphous SiO₂, by the passivant"], "model": "The clean cell has 225 atoms and is 11.0 × 11.0 Å in the plane. It repeats 12 Å of amorphous HfO₂ and 12 Å of amorphous SiO₂, with no vacuum. The periodic stack has 12 Å of amorphous HfO₂ and 12 Å of amorphous SiO₂, with two abrupt interfaces and no hydrogen. Both glasses were melted and quenched together, with walls to keep their cations from mixing, on the learned potential NEP89, and then annealed on the learned potential PET-MAD, while a restraint kept the layers from polarising along the normal. This one was chosen from 12 that r²SCAN relaxed, by their energies, gaps, built-in fields and odd coordinations. r²SCAN aged it by keeping whichever of 441 local disturbances lowered it, and relaxed its atoms and its period at a fixed area. It is one model of many possible local structures.", "method": "XPS binding energies by ΔSCF in VASP 6.6.1, with plane waves to 420 eV and PAW potentials, in the screened hybrid HSE06, the meta-GGA r²SCAN and the GGA PBEsol, each self-consistent. A binding energy is the total energy with one core electron taken from one atom, less the ground state's, with the atoms held. The valence electrons relax about the hole. The hole is spherical and has no spin, and the other core electrons are frozen, so there are no multiplets, spin–orbit splittings, satellites or widths. The structures were relaxed beforehand in our DFT code's HSE06. The runs have the one k-point (¼, ¼, ¼). The electron leaves the cell, and the hole's periodic images are removed by this study's own solution of Komsa and Pasquarello's model, with the layers' calculated optical permittivities. That leaves a lone hole at its nearest interface, with the thick layer on each side going on for ever, and with any layer of under 8.5 Å between them as it is. No layer has free carriers. The defect has the lowest form that a search found near its site, from starts that were built by rule or proposed by learned potentials. It's named as it was built, and its bonds show what it became. Only a few of the added and near atoms have a hole. Most near ones were picked for a bond to an added atom or for the largest change of their potential in our DFT code, so they aren't typical. Each charge has the spin that a search for lower electronic states found in our DFT code, and keeps it with the hole. Of the charges that stayed at the defect, those given are up to three that HSE06 has lowest as the Fermi level crosses the gap of amorphous HfO₂, with the one at its top, and the neutral one of a bare O vacancy. None under −4 was tried, and those over +4 only for some impurities and added protons. The defect's own images are removed by that model too, with static permittivities, and its cell is lined up with the clean stack at the far atoms. The PAW files are H, Hf_sv_GW, O and Si_GW. VASP's warning from BRMIX comes once, as a charged cell's run starts from neutral atoms' densities, and is harmless there. Where mixing didn't settle, a run went on by direct minimisation, and any error from FEXCP is that first try's.", "known_errors": "Against measurements, this study's HSE06 values (r²SCAN's at metals) were off on average by 0.32 eV (28.4%) in 55 shifts of atoms at interfaces or defects (with the right sign in 50 of the 51 of 0.3 eV or more), 0.33 eV (12.1%) in 16 shifts between layers (with the right sign in 16 of the 16 of 0.3 eV or more) and 0.42 eV (42% of a typical shift of 1 eV) in 38 lines counted from another element's or from a metal's Fermi level. Our marks are 25% with nine right signs in ten for each of the first two groups, and 0.5 eV for the third. By those, the first misses. Without GeO₂'s values, whose miss led us to change Ge's PAW file, the first group was 0.29 eV (26.6%) off, and the first misses. 49 more measured values have no calculated one. A measured peak's assignment to a bonding is itself often inferred, and some were measured on another shell, as Ga's and Ge's 3d. Of the shifts in the first two groups, O's 12 were 0.50 eV (32.1%) off; Si's 36 were 0.20 eV (10.8%) off. As a test of the frozen core, HSE06's shifts between gas molecules were set against all-electron ΔSCF in PySCF: O 1s was, on average over 15 shifts, 0.02 eV (1%) off; Si 2p was, on average over 5 shifts, 0.26 eV (12%) too large; Hf 4f was, on average over 3 shifts, 0.29 eV (21%) too large. In r²SCAN, a cell of twice the area moved six shifts in three clean stacks by up to 0.04 eV (4% of a shift of 1 eV), and a 4 × 4 mesh of k-points by up to 0.01. A shift between two layers includes this model's interface dipole. Its error can only be judged from the band offsets, which have the functional's own error too. In our DFT code's HSE06 its barrier for holes from amorphous HfO₂ into amorphous SiO₂, as a mean over its interfaces, is 0.37 eV (36%) under the median of 2 laboratories' measurements. Over this study's defects the size checks average 0.02, 0.03 and 0.07 eV at charges 0, ±1 and ±2 (about 9, 3 and 6% of the initial-state changes), though far-reaching forms have none. At ±3 and ±4, where few have one, the correction for the defect's images averages 0.4 eV (25%). No higher charge has one, so those are the least sure. ", "notes": ["With the defect in charge +3, the passivant has left the vacancy's neighbours, and bonds only to O91; H226 lies 2.8 Å from the site of O71, on which it was put; 15 bonds beyond the defect's own atoms have formed or broken, so the changes include a rearrangement of the stack.", "With the defect in charge −1, H226 lies 1.5 Å from the site of O71, on which it was put; 8 bonds beyond the defect's own atoms have formed or broken, so the changes include a rearrangement of the stack."], "conventions": "A shift is positive where the binding energy is higher, and counts from a layer's mean line in the clean stack: O 1s and Hf 4f from that of the amorphous HfO₂ and Si 2p from that of the amorphous SiO₂. A mean line is that of the layer's regular inner atoms, with their mean initial state and the mean screening of up to three of them. A shift's initial-state part is that of the core's Kohn–Sham level in the ground state, and its final-state part is the rest, which comes from how the hole is screened. Each binding energy is calculated as a difference from the same line in a gas, and put on an absolute scale by the measured O 1s at 539.9 eV in H₂O (as given in Huang, J. Chem. Theory Comput., 20, 7990, 2024) and Si 2p at 107.3 eV in SiH₄ (as given in Ozaki, arXiv:1607.05544, 2016). A shift uses no measured value. The valence edge of amorphous HfO₂ is its bulk's, at the layer's middle in the clean stack, in each functional's own bands, and a crystal's includes spin–orbit coupling. Its distance from this cell's last filled level is our DFT code's, with r²SCAN's for PBEsol. A measurement from the Fermi level is higher by that level's height over the edge. An IAO charge is an atom's charge in our DFT code's intrinsic atomic orbitals, in HSE06, without the hole. Atoms keep their numbers in the clean stack. A depth counts from the plane that divides two layers, which an interface's own atoms can lie on either side of. Interface 1 is amorphous HfO₂ under amorphous SiO₂. Interface 2 is amorphous HfO₂ over amorphous SiO₂. Added atoms follow the last. A change is an atom's binding energy with the defect, less its own in the clean stack. Places in Å count from the defect's centre, with z across the layers.", "mean_lines_of_the_clean_stack": [{"line": "Hf 4f", "layer": "amorphous HfO₂", "inner_atoms": 22, "of_which_a_hole_counts_in_the_mean": 3, "shift_eV": "the zero", "Hf 4f binding energy from the valence edge of amorphous HfO₂, less that of gaseous HfF₄ from the vacuum, eV": {"HSE06": -11.5, "r²SCAN": -10.71, "PBEsol": -10.43}, "standard_deviation_of_their_initial_state_shifts_in_PBEsol_eV": 0.26, "slope_of_the_layer's_initial_state_shifts_along_z_in_PBEsol_eV_per_nm": -0.24, "part of the line that is screening by the other layers, in the continuum model, eV": 0.05}, {"line": "O 1s", "layer": "amorphous HfO₂", "inner_atoms": 38, "of_which_a_hole_counts_in_the_mean": 3, "shift_eV": "the zero", "O 1s binding energy from the valence edge of amorphous HfO₂, eV": {"HSE06": 527.54, "r²SCAN": 528.27, "PBEsol": 528.68}, "standard_deviation_of_their_initial_state_shifts_in_PBEsol_eV": 0.28, "slope_of_the_layer's_initial_state_shifts_along_z_in_PBEsol_eV_per_nm": -0.24, "part of the line that is screening by the other layers, in the continuum model, eV": 0.06}, {"line": "Si 2p", "layer": "amorphous SiO₂", "inner_atoms": 16, "of_which_a_hole_counts_in_the_mean": 3, "shift_eV": "the zero", "Si 2p binding energy from the valence edge of amorphous HfO₂, eV": {"HSE06": 100.16, "r²SCAN": 100.88, "PBEsol": 100.97}, "standard_deviation_of_their_initial_state_shifts_in_PBEsol_eV": 0.2, "slope_of_the_layer's_initial_state_shifts_along_z_in_PBEsol_eV_per_nm": -0.17, "part of the line that is screening by the other layers, in the continuum model, eV": -0.11}, {"line": "O 1s", "layer": "amorphous SiO₂", "inner_atoms": 34, "of_which_a_hole_counts_in_the_mean": 3, "shift_eV": {"HSE06": 1.75, "r²SCAN": 1.81, "PBEsol": 1.71}, "O 1s binding energy from the valence edge of amorphous HfO₂, eV": {"HSE06": 529.28, "r²SCAN": 530.08, "PBEsol": 530.39}, "standard_deviation_of_their_initial_state_shifts_in_PBEsol_eV": 0.18, "slope_of_the_layer's_initial_state_shifts_along_z_in_PBEsol_eV_per_nm": -0.17, "part of the line that is screening by the other layers, in the continuum model, eV": -0.1}], "the_same_atoms_in_the_clean_stack": [{"atom": "O91", "place": "2.0 Å into the amorphous HfO₂ from interface 1", "bonds_angstrom": {"Hf10": 2.074, "Hf8": 2.085, "Hf20": 2.094}, "bond_angles_degrees": [107, 108, 116], "iao_charge": -0.77, "O 1s shift, eV": {"HSE06": 0.21, "r²SCAN": 0.2, "PBEsol": 0.17}, "parts_of_PBEsol's_shift_eV": {"initial_state": 0.12, "final_state": 0.05}}, {"atom": "Si131", "place": "1.1 Å into the amorphous SiO₂ from interface 1", "bonds_angstrom": {"O71": 1.591, "O61": 1.61, "O76": 1.623, "O83": 1.652}, "iao_charge": 1.78, "Si 2p shift, eV": {"HSE06": -0.31, "r²SCAN": -0.33, "PBEsol": -0.34}, "parts_of_PBEsol's_shift_eV": {"initial_state": -0.08, "final_state": -0.26}}, {"atom": "Hf19", "place": "1.3 Å into the amorphous HfO₂ from interface 1", "bonds_angstrom": {"O209": 1.944, "O71": 2.035, "O43": 2.086, "O47": 2.101, "O100": 2.106, "O198": 2.217}, "iao_charge": 1.55, "Hf 4f shift, eV": {"HSE06": -0.2, "r²SCAN": -0.18, "PBEsol": -0.2}, "parts_of_PBEsol's_shift_eV": {"initial_state": -0.38, "final_state": 0.18}}], "with_the_defect": [{"net_spin_moment_mu_B": 0, "Fermi levels at which our DFT code's HSE06 has it lowest of the charges that stayed at the defect, in eV over the valence edge of amorphous HfO₂ where that layer comes nearest, in a gap of 5.55 eV": [0.0, 2.48], "place": "0.9 Å into the amorphous HfO₂ from interface 1", "new_bonds_angstrom": {"Hf6–O79": 2.78, "Hf10–O210": 2.3, "Hf14–O50": 2.24, "Hf20–O80": 2.74, "Hf23–O215": 2.29, "Hf39–O105": 2.42, "O91–H226": 0.96, "Si131–O209": 1.72}, "broken_bonds_angstrom": {"Hf9–O204": 2.87, "Hf11–O69": 3.37, "Hf20–O50": 3.13, "Hf23–O83": 2.9, "Hf24–O195": 2.94, "Hf28–O89": 3.15, "Hf35–O43": 3.13, "Hf38–O109": 2.84}, "atoms_with_a_hole": [{"atom": "O91", "which": "bonded to the added H", "place": "1.7 Å into the amorphous HfO₂ from interface 1", "bonds_angstrom": {"H226": 0.961, "Hf8": 2.207, "Hf10": 2.349, "Hf20": 2.622}, "iao_charge": -0.82, "O 1s shift, eV": {"HSE06": 2.1, "r²SCAN": 2.08, "PBEsol": 1.89}, "parts_of_PBEsol's_shift_eV": {"initial_state": 1.07, "final_state": 0.82}, "change_eV": {"HSE06": 1.88, "r²SCAN": 1.88, "PBEsol": 1.71}, "parts_of_PBEsol's_change_eV": {"initial_state": 0.95, "final_state": 0.76}}, {"atom": "Si131", "which": "3.8 Å from the defect's centre", "place": "1.7 Å into the amorphous SiO₂ from interface 1", "bonds_angstrom": {"O61": 1.591, "O83": 1.599, "O76": 1.64, "O209": 1.715}, "iao_charge": 1.8, "Si 2p shift, eV": {"HSE06": 1.46, "r²SCAN": 1.39, "PBEsol": 1.29}, "parts_of_PBEsol's_shift_eV": {"initial_state": 1.45, "final_state": -0.16}, "change_eV": {"HSE06": 1.77, "r²SCAN": 1.72, "PBEsol": 1.63}, "parts_of_PBEsol's_change_eV": {"initial_state": 1.53, "final_state": 0.1}}, {"atom": "Hf19", "which": "4.5 Å from the defect's centre", "place": "1.3 Å into the amorphous HfO₂ from interface 1", "bonds_angstrom": {"O100": 1.947, "O43": 1.965, "O47": 2.023, "O198": 2.063, "O209": 2.12}, "iao_charge": 1.59, "Hf 4f shift, eV": {"HSE06": 1.01, "r²SCAN": 0.96, "PBEsol": 0.89}, "parts_of_PBEsol's_shift_eV": {"initial_state": 0.78, "final_state": 0.11}, "change_eV": {"HSE06": 1.21, "r²SCAN": 1.14, "PBEsol": 1.09}, "parts_of_PBEsol's_change_eV": {"initial_state": 1.16, "final_state": -0.07}}], "near_atoms_angstrom": {"H226": [0.0, 0.0, 0.0], "O91": [0.28, -0.22, -0.89], "Hf10": [1.43, -2.27, -0.91], "Hf8": [0.8, 1.24, -2.46], "O179": [1.06, -2.58, 0.93], "O222": [-2.79, -1.04, -0.41], "O195": [-0.53, -2.52, -1.58], "O177": [2.91, -0.88, -0.38], "Hf20": [-1.79, -1.03, -2.28], "O61": [0.87, 0.97, 2.86], "O69": [-1.21, 0.85, -2.8], "O193": [0.12, 2.88, -1.57], "O220": [1.89, -0.51, -2.89], "O49": [-1.82, -0.22, 3.23], "O72": [-1.45, -3.11, 1.46], "O100": [2.73, 1.74, -1.89], "Si131": [1.49, 2.39, 2.51], "Hf19": [3.44, 2.8, -0.41]}, "PBEsol's initial-state changes of the near atoms' lines, with no hole, eV": {"O91 1s": 0.95, "Hf10 4f": 0.83, "Hf8 4f": 0.59, "O179 1s": 0.67, "O222 1s": 0.66, "O195 1s": 0.38, "O177 1s": 0.27, "Hf20 4f": 0.45, "O61 1s": 1.1, "O69 1s": 0.62, "O193 1s": 0.51, "O220 1s": 0.5, "O49 1s": 0.52, "O72 1s": 0.71, "O100 1s": 1.09, "Si131 2p": 1.53}}, {"net_spin_moment_mu_B": 0, "Fermi levels at which our DFT code's HSE06 has it lowest of the charges that stayed at the defect, in eV over the valence edge of amorphous HfO₂ where that layer comes nearest, in a gap of 5.55 eV": [2.49, 3.93], "place": "at interface 1", "new_bonds_angstrom": {"Hf19–H226": 2.32, "Si131–H226": 1.49}, "atoms_with_a_hole": [{"atom": "O91", "which": "3.6 Å from the defect's centre", "place": "2.0 Å into the amorphous HfO₂ from interface 1", "bonds_angstrom": {"Hf10": 2.062, "Hf8": 2.084, "Hf20": 2.116}, "bond_angles_degrees": [106, 107, 119], "iao_charge": -0.78, "O 1s shift, eV": {"HSE06": 0.42, "r²SCAN": 0.41, "PBEsol": 0.36}, "parts_of_PBEsol's_shift_eV": {"initial_state": 0.31, "final_state": 0.05}, "change_eV": {"HSE06": 0.21, "r²SCAN": 0.2, "PBEsol": 0.18}, "parts_of_PBEsol's_change_eV": {"initial_state": 0.19, "final_state": -0.01}}, {"atom": "Si131", "which": "bonded to the added H", "place": "1.3 Å into the amorphous SiO₂ from interface 1", "bonds_angstrom": {"H226": 1.493, "O61": 1.596, "O76": 1.606, "O83": 1.633}, "iao_charge": 1.6, "Si 2p shift, eV": {"HSE06": 0.37, "r²SCAN": 0.31, "PBEsol": 0.26}, "parts_of_PBEsol's_shift_eV": {"initial_state": 0.61, "final_state": -0.35}, "change_eV": {"HSE06": 0.68, "r²SCAN": 0.64, "PBEsol": 0.61}, "parts_of_PBEsol's_change_eV": {"initial_state": 0.69, "final_state": -0.08}}, {"atom": "Hf19", "which": "bonded to the added H", "place": "1.4 Å into the amorphous HfO₂ from interface 1", "bonds_angstrom": {"O209": 1.927, "O43": 1.961, "O100": 2.012, "O47": 2.073, "O198": 2.194, "H226": 2.321}, "iao_charge": 1.53, "Hf 4f shift, eV": {"HSE06": 0.27, "r²SCAN": 0.25, "PBEsol": 0.22}, "parts_of_PBEsol's_shift_eV": {"initial_state": 0.07, "final_state": 0.15}, "change_eV": {"HSE06": 0.46, "r²SCAN": 0.44, "PBEsol": 0.42}, "parts_of_PBEsol's_change_eV": {"initial_state": 0.45, "final_state": -0.03}}], "near_atoms_angstrom": {"H226": [0.0, 0.0, 0.0], "Si131": [-0.59, 0.46, 1.29], "Hf19": [1.52, 1.14, -1.33], "O83": [-1.69, 1.56, 0.8], "O61": [-1.27, -0.79, 2.01], "O209": [2.24, 1.16, 0.45], "O76": [0.47, 1.18, 2.26], "O100": [0.67, -0.2, -2.57], "O47": [0.09, 2.63, -1.53], "Si148": [2.07, 0.95, 2.03], "O193": [-2.03, 0.94, -2.35], "O88": [0.65, -2.48, 2.07], "O177": [0.82, -2.94, -1.29], "O48": [2.43, -0.52, 2.54], "O91": [-2.09, -2.04, -2.03], "Hf8": [-1.23, -0.62, -3.29], "O198": [3.13, -0.3, -1.72]}, "PBEsol's initial-state changes of the near atoms' lines, with no hole, eV": {"Si131 2p": 0.69, "Hf19 4f": 0.45, "O83 1s": 0.51, "O61 1s": 0.54, "O209 1s": 0.56, "O76 1s": 0.66, "O100 1s": 0.37, "O47 1s": 0.37, "Si148 2p": 0.45, "O193 1s": 0.2, "O88 1s": 0.29, "O177 1s": 0.17, "O48 1s": 0.34, "O91 1s": 0.19, "Hf8 4f": 0.05, "O198 1s": 0.18}}, {"net_spin_moment_mu_B": 0, "Fermi levels at which our DFT code's HSE06 has it lowest of the charges that stayed at the defect, in eV over the valence edge of amorphous HfO₂ where that layer comes nearest, in a gap of 5.55 eV": [3.94, 5.55], "place": "1.6 Å into the amorphous HfO₂ from interface 1", "new_bonds_angstrom": {"Hf8–H226": 2.01, "Hf9–O100": 2.11, "Hf14–O50": 2.24, "Hf19–H226": 1.97, "Hf39–O105": 2.37}, "broken_bonds_angstrom": {"Hf9–O204": 3.13, "Hf11–O69": 3.28, "Hf20–O50": 3.17, "Hf28–O89": 3.13, "Hf35–O43": 3.06}, "atoms_with_a_hole": [{"atom": "O91", "which": "2.5 Å from the defect's centre", "place": "2.1 Å into the amorphous HfO₂ from interface 1", "bonds_angstrom": {"Hf10": 2.046, "Hf20": 2.09, "Hf8": 2.106}, "bond_angles_degrees": [106, 108, 124], "iao_charge": -0.77, "O 1s shift, eV": {"HSE06": -0.35, "r²SCAN": -0.35, "PBEsol": -0.33}, "parts_of_PBEsol's_shift_eV": {"initial_state": -0.38, "final_state": 0.05}, "change_eV": {"HSE06": -0.56, "r²SCAN": -0.56, "PBEsol": -0.5}, "parts_of_PBEsol's_change_eV": {"initial_state": -0.5, "final_state": 0.0}}, {"atom": "Si131", "which": "2.8 Å from the defect's centre", "place": "0.9 Å into the amorphous SiO₂ from interface 1", "bonds_angstrom": {"O61": 1.666, "O76": 1.67, "O83": 1.698, "Hf19": 2.793}, "iao_charge": 1.07, "Si 2p shift, eV": {"HSE06": -2.04, "r²SCAN": -2.1, "PBEsol": -1.91}, "parts_of_PBEsol's_shift_eV": {"initial_state": -1.15, "final_state": -0.76}, "change_eV": {"HSE06": -1.73, "r²SCAN": -1.77, "PBEsol": -1.57}, "parts_of_PBEsol's_change_eV": {"initial_state": -1.07, "final_state": -0.5}}, {"atom": "Hf19", "which": "bonded to the added H", "place": "1.3 Å into the amorphous HfO₂ from interface 1", "bonds_angstrom": {"H226": 1.974, "O209": 1.982, "O47": 2.116, "O43": 2.119, "O198": 2.134, "O100": 2.36, "Si131": 2.793}, "iao_charge": 1.29, "Hf 4f shift, eV": {"HSE06": -0.96, "r²SCAN": -0.91, "PBEsol": -0.82}, "parts_of_PBEsol's_shift_eV": {"initial_state": -0.68, "final_state": -0.14}, "change_eV": {"HSE06": -0.76, "r²SCAN": -0.73, "PBEsol": -0.62}, "parts_of_PBEsol's_change_eV": {"initial_state": -0.31, "final_state": -0.31}}], "near_atoms_angstrom": {"H226": [0.0, 0.0, 0.0], "Hf19": [1.21, 1.53, 0.3], "Hf8": [-1.18, 0.1, -1.63], "O100": [0.88, 0.85, -1.93], "O91": [-1.94, -1.47, -0.45], "O177": [0.95, -2.33, 0.24], "Hf25": [1.85, -1.31, -1.44], "O220": [-0.07, -1.61, -2.21], "O193": [-2.04, 1.67, -0.75], "O198": [2.78, 0.15, -0.11], "Si131": [-0.44, 1.21, 2.53], "Hf10": [-0.89, -3.16, 0.04], "O47": [0.06, 3.29, 0.03], "O209": [2.34, 1.75, 1.92], "O61": [-1.18, -0.03, 3.36], "O83": [-1.71, 2.32, 2.33], "O43": [2.44, 2.89, -0.76]}, "PBEsol's initial-state changes of the near atoms' lines, with no hole, eV": {"Hf19 4f": -0.31, "Hf8 4f": -0.33, "O100 1s": -0.3, "O91 1s": -0.5, "O177 1s": -0.26, "Hf25 4f": -0.16, "O220 1s": -0.31, "O193 1s": -0.31, "O198 1s": -0.31, "Si131 2p": -1.07, "Hf10 4f": -0.45, "O47 1s": -0.29, "O209 1s": -0.31, "O61 1s": -0.61, "O83 1s": -0.5, "O43 1s": -0.42}}], "agreement_of_the_functionals_on_the_changes": {"margin": 0.1, "all methods": {"on_each_atom's_sign": {"agree": 9, "disagree": 0}, "on_each_pair's_order": {"agree": 35, "disagree": 0, "too_close_to_tell": 1}}, "r²SCAN against HSE06": {"on_each_atom's_sign": {"agree": 9, "disagree": 0}, "on_each_pair's_order": {"agree": 36, "disagree": 0}, "mean_difference": -0.0222, "mean_absolute_difference_as_percent_of_the_mean_size": 2.8, "mean_absolute_difference_in_changes_between_atoms_as_percent_of_their_mean_size": 2.5}, "PBEsol against HSE06": {"on_each_atom's_sign": {"agree": 9, "disagree": 0}, "on_each_pair's_order": {"agree": 35, "disagree": 0, "too_close_to_tell": 1}, "mean_difference": -0.0233, "mean_absolute_difference_as_percent_of_the_mean_size": 10.0, "mean_absolute_difference_in_changes_between_atoms_as_percent_of_their_mean_size": 9.8}}, "median minutes for one hole on 32 CPUs, with each functional starting from the last one's orbitals": {"PBEsol": 5.3, "r²SCAN": 5.4, "HSE06": 29.6}, "run_times": ["single points of the ground state in VASP, in PBEsol, then r²SCAN, then HSE06, 4 runs (225 atoms): 2,298 to 5,629 s each on 32 vCPUs (AMD EPYC).", "single points with a core hole in VASP, in PBEsol, then r²SCAN, then HSE06, 24 runs (225 atoms): 1,608 to 5,924 s each on 32 vCPUs (AMD EPYC, Intel Xeon)."]}